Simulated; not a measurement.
{"material": "W(110) on Si-ended W₅Si₃(110) (W₅Si₃ structure)", "family": "metal films on silicides and a germanide", "design": {"metal": "W(110)", "substrate": "W5Si3(110):Si"}, "interface": "W(110) on Si-ended W₅Si₃(110) (W₅Si₃ structure)", "metal_structure": "bcc", "model": "A clean film on a clean face, at 0 K. It is strained to a common cell with at least six of its atoms to a layer, and never to a smaller one or a multiple of that, even where the two lattices match, so it usually meets the face at many different sites. The work of adhesion is the work to part them, or twice the metal's surface energy if that is less. The contact angle follows from it by the Young–Dupré equation.", "method": "r²SCAN+rVV10 with PAW at 450 eV, in the DFT code. The learned potential PET-MAD searched for the face's reconstruction and the film's placing, and DFT relaxed the lowest that it found, with the ceramic's lower half held and the film's outer layers rigid. There is no dipole correction. Each material's crystal and surface energy, and an insulator's band edges, were calculated once beforehand, and aren't among this design's timed runs.", "check_against_measurements": {"summary": "No measurement of wetting was found for these crystals, so the values are unchecked. On insulating oxides and halides, the same method's changes were 0.73 J/m² off, against 0.84 for predicting none.", "properties": {}}, "warnings": ["This face's ending names its highest atoms, or an ionic crystal's highest cation, which needn't make up its whole outer plane."], "work_of_adhesion_J_per_m2": 4.36, "work_to_part_J_per_m2": 4.36, "work_to_part_before_sides_relax_J_per_m2": 4.95, "work_to_part_by_PET_MAD_J_per_m2": 3.5, "given_back_as_sides_relax_J_per_m2": {"film": 0.3, "ceramic": 0.29}, "contact_angle_degrees": 83, "metal_surface_energy_J_per_m2": 3.91, "ceramic_surface_energy_mean_of_both_faces_J_per_m2": 2.75, "first_layer_above_highest_ceramic_atom_angstrom": 1.86, "first_layer_to_nearest_ceramic_atom": {"W–W": {"least_angstrom": 2.77, "mean_angstrom": 3.16, "film_atoms": 14, "film_atoms_near_the_least": 8, "near_means_within_angstrom": 0.35}, "W–Si": {"least_angstrom": 2.42, "mean_angstrom": 2.58, "film_atoms": 14, "film_atoms_near_the_least": 14, "near_means_within_angstrom": 0.35}}, "in_the_top_angstrom_of_a_cell_of_the_bare_face": "3 Si", "area_angstrom2": 100.4, "film_principal_strains": [0.0601, -0.0426], "angle_as_laid_between_film_shortest_in_plane_bond_and_face_shortest_repeat_degrees": 10.4, "k_mesh": [3, 3, 1], "crystals": ["W₅Si₃ is indexed in I4/mcm, with a = 9.601 Å, c = 4.930 Å, as DFT relaxed it. It started from the Materials Project's entry mp-31219, which PET-MAD relaxed first."], "structure_relaxed_by_PET_MAD": {"cell_angstrom": [[-8.905, -4.634, 0.0], [3.857, -9.269, 0.0], [0.0, 0.0, 32.094]], "elements": ["W", "W", "W", "W", "W", "W", "Si", "Si", "Si", "W", "W", "W", "W", "W", "W", "Si", "Si", "Si", "Si", "Si", "Si", "W", "W", "W", "W", "W", "W", "W", "W", "W", "W", "W", "W", "Si", "Si", "Si", "W", "W", "W", "W", "W", "W", "Si", "Si", "Si", "Si", "Si", "Si", "W", "W", "W", "W", "W", "W", "Si", "Si", "Si", "W", "W", "W", "W", "W", "W", "Si", "Si", "Si", "Si", "Si", "Si", "W", "W", "W", "W", "W", "W", "W", "W", "W", "W", "W", "W", "Si", "Si", "Si", "W", "W", "W", "W", "W", "W", "Si", "Si", "Si", "Si", "Si", "Si", "W", "W", "W", "W", "W", "W", "W", "W", "W", "W", "W", "W", "W", "W", "W", "W", "W", "W", "W", "W", "W", "W", "W", "W", "W", "W", "W", "W", "W", "W", "W", "W", "W", "W", "W", "W", "W", "W", "W", "W", "W", "W", "W", "W", "W", "W", "W", "W", "W", "W", "W", "W", "W", "W", "W", "W"], "positions_angstrom": [[-6.928, -5.353, 5.769], [-1.389, -9.987, 5.769], [0.294, -5.353, 5.769], [-4.504, -6.233, 5.77], [-2.821, -1.599, 5.77], [-6.187, -10.868, 5.77], [-6.556, -8.111, 5.5], [-4.874, -3.477, 5.5], [0.666, -8.111, 5.5], [-4.29, -8.934, 6.568], [-2.607, -4.3, 6.568], [2.932, -8.934, 6.568], [0.084, -2.654, 6.569], [-3.282, -11.923, 6.569], [-1.599, -7.289, 6.569], [-7.876, -5.01, 7.984], [-2.336, -9.644, 7.984], [-0.653, -5.01, 7.984], [-3.552, -6.577, 7.984], [-1.869, -1.943, 7.984], [-5.235, -11.211, 7.984], [-6.137, -6.959, 7.965], [-4.454, -2.325, 7.965], [1.085, -6.959, 7.965], [-6.973, -9.26, 7.967], [-5.29, -4.625, 7.967], [0.249, -9.26, 7.967], [0.112, -2.663, 9.3], [-3.254, -11.932, 9.3], [-1.571, -7.298, 9.3], [-4.318, -8.922, 9.299], [-2.635, -4.288, 9.299], [2.904, -8.922, 9.299], [-6.556, -8.109, 10.248], [-4.873, -3.475, 10.248], [0.667, -8.109, 10.248], [-4.427, -6.26, 10.334], [-2.744, -1.626, 10.334], [-6.11, -10.895, 10.334], [-7.002, -5.326, 10.335], [-1.463, -9.96, 10.335], [0.22, -5.326, 10.335], [-2.104, -5.793, 11.352], [-0.421, -1.159, 11.352], [-3.786, -10.427, 11.352], [-2.945, -8.11, 11.352], [-1.262, -3.476, 11.352], [-4.628, -12.744, 11.352], [1.075, -3.012, 12.387], [-2.301, -12.284, 12.369], [-0.609, -7.645, 12.373], [-5.281, -8.583, 12.378], [-3.592, -3.934, 12.354], [1.945, -8.568, 12.389], [-5.726, -5.822, 12.486], [-0.17, -10.4, 12.485], [1.511, -5.796, 12.5], [-3.456, -6.616, 13.36], [-1.774, -1.956, 13.37], [-5.153, -11.254, 13.39], [-7.967, -4.98, 13.384], [-2.439, -9.611, 13.368], [-0.726, -4.97, 13.373], [0.207, -2.679, 14.805], [-3.173, -11.988, 14.785], [-1.456, -7.325, 14.767], [-4.44, -8.922, 14.78], [-2.704, -4.246, 14.711], [2.813, -8.894, 14.815], [1.909, -4.635, 14.835], [-5.275, -4.649, 14.756], [0.225, -9.263, 14.838], [-6.11, -6.963, 14.837], [-0.613, -11.577, 14.751], [1.087, -6.946, 14.829], [-7.832, -5.033, 16.101], [-2.375, -9.655, 16.022], [-0.678, -4.959, 16.096], [-3.51, -6.615, 16.003], [-1.893, -1.897, 16.074], [-5.254, -11.25, 16.132], [-5.583, -5.782, 17.398], [-0.278, -10.459, 17.384], [1.465, -5.775, 17.456], [-5.304, -8.654, 17.254], [-3.596, -3.875, 17.033], [1.79, -8.54, 17.278], [1.201, -2.982, 17.268], [-2.214, -12.402, 17.214], [-0.63, -7.554, 17.235], [-2.958, -8.132, 17.972], [-1.23, -3.401, 18.023], [-4.673, -12.808, 18.023], [-2.239, -5.668, 18.026], [-0.446, -1.136, 17.981], [-3.669, -10.545, 18.031], [0.724, -6.946, 19.791], [-0.608, -9.273, 19.797], [-1.043, -4.692, 20.119], [-2.301, -6.997, 20.072], [-3.852, -9.167, 20.045], [-5.194, -11.462, 20.034], [2.496, -9.17, 19.948], [-2.838, -2.244, 19.762], [-4.217, -4.602, 19.671], [-5.546, -6.942, 19.806], [2.001, -4.607, 19.813], [-2.085, -11.537, 19.863], [-7.182, -4.674, 19.834], [0.282, -2.411, 19.97], [2.219, -6.923, 22.149], [0.869, -9.249, 22.093], [0.505, -4.633, 22.171], [-0.824, -6.972, 22.187], [-2.201, -9.268, 22.158], [-3.574, -11.565, 22.117], [0.137, 0.005, 22.122], [-1.276, -2.285, 22.121], [-2.636, -4.61, 22.127], [-3.984, -6.908, 22.149], [-5.353, -9.218, 22.175], [-4.325, -2.314, 22.05], [-5.7, -4.611, 22.062], [-7.047, -6.937, 22.118], [0.681, -6.933, 24.358], [-0.676, -9.25, 24.358], [-1.057, -4.616, 24.358], [-2.414, -6.933, 24.358], [-3.772, -9.25, 24.358], [-5.129, -11.568, 24.358], [2.419, -9.25, 24.358], [-2.795, -2.299, 24.358], [-4.152, -4.616, 24.358], [-5.51, -6.933, 24.358], [2.038, -4.616, 24.358], [-2.034, -11.568, 24.358], [-7.248, -4.616, 24.358], [0.3, -2.299, 24.358], [2.228, -6.933, 26.594], [0.871, -9.25, 26.594], [0.49, -4.616, 26.594], [-0.867, -6.933, 26.594], [-2.224, -9.25, 26.594], [-3.582, -11.568, 26.594], [0.11, 0.018, 26.594], [-1.248, -2.299, 26.594], [-2.605, -4.616, 26.594], [-3.962, -6.933, 26.594], [-5.32, -9.25, 26.594], [-4.343, -2.299, 26.594], [-5.7, -4.616, 26.594], [-7.058, -6.933, 26.594]]}, "structure_relaxed_by_DFT": {"cell_angstrom": [[-8.905, -4.634, 0.0], [3.857, -9.269, 0.0], [0.0, 0.0, 32.094]], "elements": ["W", "W", "W", "W", "W", "W", "Si", "Si", "Si", "W", "W", "W", "W", "W", "W", "Si", "Si", "Si", "Si", "Si", "Si", "W", "W", "W", "W", "W", "W", "W", "W", "W", "W", "W", "W", "Si", "Si", "Si", "W", "W", "W", "W", "W", "W", "Si", "Si", "Si", "Si", "Si", "Si", "W", "W", "W", "W", "W", "W", "Si", "Si", "Si", "W", "W", "W", "W", "W", "W", "Si", "Si", "Si", "Si", "Si", "Si", "W", "W", "W", "W", "W", "W", "W", "W", "W", "W", "W", "W", "Si", "Si", "Si", "W", "W", "W", "W", "W", "W", "Si", "Si", "Si", "Si", "Si", "Si", "W", "W", "W", "W", "W", "W", "W", "W", "W", "W", "W", "W", "W", "W", "W", "W", "W", "W", "W", "W", "W", "W", "W", "W", "W", "W", "W", "W", "W", "W", "W", "W", "W", "W", "W", "W", "W", "W", "W", "W", "W", "W", "W", "W", "W", "W", "W", "W", "W", "W", "W", "W", "W", "W", "W", "W"], "positions_angstrom": [[-6.928, -5.353, 5.769], [-1.389, -9.987, 5.769], [0.294, -5.353, 5.769], [-4.504, -6.233, 5.77], [-2.821, -1.599, 5.77], [-6.187, -10.868, 5.77], [-6.556, -8.111, 5.5], [-4.874, -3.477, 5.5], [0.666, -8.111, 5.5], [-4.29, -8.934, 6.568], [-2.607, -4.3, 6.568], [2.932, -8.934, 6.568], [0.084, -2.654, 6.569], [-3.282, -11.923, 6.569], [-1.599, -7.289, 6.569], [-7.876, -5.01, 7.984], [-2.336, -9.644, 7.984], [-0.653, -5.01, 7.984], [-3.552, -6.577, 7.984], [-1.869, -1.943, 7.984], [-5.235, -11.211, 7.984], [-6.137, -6.959, 7.965], [-4.454, -2.325, 7.965], [1.085, -6.959, 7.965], [-6.973, -9.26, 7.967], [-5.29, -4.625, 7.967], [0.249, -9.26, 7.967], [0.112, -2.663, 9.3], [-3.254, -11.932, 9.3], [-1.571, -7.298, 9.3], [-4.318, -8.922, 9.299], [-2.635, -4.288, 9.299], [2.904, -8.922, 9.299], [-6.556, -8.109, 10.248], [-4.873, -3.475, 10.248], [0.667, -8.109, 10.248], [-4.427, -6.26, 10.334], [-2.744, -1.626, 10.334], [-6.11, -10.895, 10.334], [-7.002, -5.326, 10.335], [-1.463, -9.96, 10.335], [0.22, -5.326, 10.335], [-2.104, -5.793, 11.352], [-0.421, -1.159, 11.352], [-3.786, -10.427, 11.352], [-2.945, -8.11, 11.352], [-1.262, -3.476, 11.352], [-4.628, -12.744, 11.352], [1.071, -3.009, 12.386], [-2.309, -12.282, 12.366], [-0.616, -7.642, 12.374], [-5.279, -8.587, 12.38], [-3.59, -3.939, 12.351], [1.947, -8.57, 12.386], [-5.727, -5.814, 12.477], [-0.164, -10.402, 12.475], [1.517, -5.792, 12.497], [-3.47, -6.612, 13.336], [-1.775, -1.961, 13.356], [-5.156, -11.251, 13.376], [-7.963, -4.98, 13.365], [-2.426, -9.614, 13.343], [-0.719, -4.979, 13.357], [0.207, -2.69, 14.781], [-3.172, -11.976, 14.767], [-1.472, -7.32, 14.747], [-4.422, -8.92, 14.765], [-2.702, -4.263, 14.692], [2.816, -8.884, 14.788], [1.92, -4.644, 14.831], [-5.283, -4.651, 14.748], [0.227, -9.268, 14.81], [-6.115, -6.958, 14.806], [-0.598, -11.578, 14.731], [1.08, -6.941, 14.819], [-7.841, -5.022, 16.063], [-2.366, -9.675, 16.012], [-0.673, -4.952, 16.087], [-3.521, -6.607, 15.986], [-1.88, -1.898, 16.036], [-5.25, -11.258, 16.123], [-5.608, -5.792, 17.363], [-0.264, -10.459, 17.361], [1.467, -5.78, 17.394], [-5.304, -8.643, 17.216], [-3.591, -3.874, 16.998], [1.77, -8.551, 17.237], [1.215, -2.982, 17.232], [-2.201, -12.393, 17.184], [-0.637, -7.596, 17.181], [-2.961, -8.131, 17.938], [-1.234, -3.377, 17.973], [-4.669, -12.816, 17.98], [-2.252, -5.688, 17.989], [-0.446, -1.132, 17.926], [-3.655, -10.528, 17.99], [0.729, -6.942, 19.734], [-0.608, -9.27, 19.759], [-1.028, -4.675, 20.045], [-2.298, -6.989, 20.034], [-3.862, -9.164, 20.001], [-5.181, -11.472, 19.98], [2.48, -9.186, 19.9], [-2.835, -2.25, 19.743], [-4.208, -4.586, 19.607], [-5.534, -6.923, 19.758], [2.013, -4.6, 19.752], [-2.058, -11.522, 19.805], [-7.183, -4.651, 19.814], [0.306, -2.376, 19.923], [2.221, -6.923, 22.074], [0.87, -9.242, 22.038], [0.518, -4.618, 22.096], [-0.814, -6.956, 22.12], [-2.192, -9.258, 22.09], [-3.571, -11.552, 22.061], [0.139, 0.003, 22.072], [-1.268, -2.273, 22.064], [-2.624, -4.607, 22.059], [-3.978, -6.903, 22.081], [-5.35, -9.216, 22.115], [-4.324, -2.307, 22.005], [-5.691, -4.605, 22.011], [-7.035, -6.931, 22.058], [0.688, -6.927, 24.294], [-0.669, -9.244, 24.294], [-1.05, -4.61, 24.294], [-2.407, -6.927, 24.294], [-3.764, -9.244, 24.294], [-5.122, -11.561, 24.294], [2.426, -9.244, 24.294], [-2.788, -2.293, 24.294], [-4.145, -4.61, 24.294], [-5.502, -6.927, 24.294], [2.046, -4.61, 24.294], [-2.026, -11.561, 24.294], [-7.24, -4.61, 24.294], [0.308, -2.293, 24.294], [2.236, -6.927, 26.529], [0.879, -9.244, 26.529], [0.498, -4.61, 26.529], [-0.859, -6.927, 26.529], [-2.217, -9.244, 26.529], [-3.574, -11.561, 26.529], [0.118, 0.024, 26.529], [-1.24, -2.293, 26.529], [-2.597, -4.61, 26.529], [-3.954, -6.927, 26.529], [-5.312, -9.244, 26.529], [-4.335, -2.293, 26.529], [-5.692, -4.61, 26.529], [-7.05, -6.927, 26.529]]}, "run_times": ["search of a film's placings with PET-MAD (152 atoms): 116 s on 16 vCPUs (AMD EPYC).", "r²SCAN+rVV10 relaxation of a slab, 5 runs (56 to 152 atoms): 47 to 544 s each on 16 vCPUs (AMD EPYC, Intel Xeon)."]}